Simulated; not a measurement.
{"formula": "C9H13NO3", "space_group": "P-1", "property": "effective masses", "method": {"name": "r²SCAN+rVV10 without spin–orbit coupling or phonons, as the bare bands' conductivity masses, averaged over each edge's carriers at 300 K", "program": "The DFT code and BoltzTraP2 26.3.1"}, "notes": ["A carrier's mass is the harmonic mean over directions.", "The distance to the next band is the least at one k-point, among the states within 0.1 eV of the edge.", "Coordinates of k are in the reciprocal axes of the conventional cell.", "The remaining notes are on the crystal's structure and ground state.", "In a crystal of molecules, the gap in r²SCAN+rVV10 was typically 35 to 45% narrower than by G₀W₀ in our tests."], "structure": {"cell": {"a": 6.986, "b": 7.34, "c": 8.619, "alpha": 80.93, "beta": 77.67, "gamma": 69.2}, "sites": [["C", "2i", 0.0416, 0.0589, 0.3003], ["C", "2i", 0.0934, 0.3322, 0.8095], ["C", "2i", 0.1449, 0.6017, 0.1761], ["C", "2i", 0.1811, 0.7995, 0.134], ["C", "2i", 0.1776, 0.1376, 0.7313], ["C", "2i", 0.218, 0.4933, 0.33], ["C", "2i", 0.2691, 0.0362, 0.2454], ["C", "2i", 0.3655, 0.8365, 0.1761], ["C", "2i", 0.4472, 0.3791, 0.3071], ["H", "2i", 0.1326, 0.3058, 0.9292], ["H", "2i", 0.1357, 0.3889, 0.3786], ["H", "2i", 0.1601, 0.441, 0.7428], ["H", "2i", 0.1712, 0.8431, 0.0077], ["H", "2i", 0.1814, 0.5915, 0.4236], ["H", "2i", 0.2236, 0.5098, 0.078], ["H", "2i", 0.2238, 0.1571, 0.6021], ["H", "2i", 0.2817, 0.1582, 0.1571], ["H", "2i", 0.3097, 0.0307, 0.7803], ["H", "2i", 0.3368, 0.0452, 0.3458], ["H", "2i", 0.3293, 0.7639, 0.5815], ["H", "2i", 0.4347, 0.7262, 0.267], ["H", "2i", 0.4865, 0.8323, 0.0721], ["O", "2i", 0.0839, 0.8212, 0.6077], ["O", "2i", 0.4392, 0.6397, 0.822], ["O", "2i", 0.4862, 0.7045, 0.5568], ["N", "2i", -0.001, 0.0706, 0.7677]], "relaxed_in": "r²SCAN+rVV10", "starting_structure": "a measured one from the Crystallography Open Database"}, "values": {"electron_mass_mₑ": 4.2, "electron_masses_by_direction_mₑ": {"at 11° from the normal to the ab plane": 1.9, "at 10° from a": 6.9, "at 11° from the normal to the ac plane": 24}, "electron_density_of_states_mass_mₑ": 5.6, "effective_density_of_conduction_states_at_300_K_per_cm3": 3.3e+20, "conduction_bottom_at": "zone-boundary point k = (0.5, 0.5, 0)", "distance_to_the_next_conduction_band_eV": 0.28, "hole_mass_mₑ": 4.3, "hole_masses_by_direction_mₑ": {"at 5° from the normal to the ab plane": 2.4, "at 14° from [1−10]": 4.9, "at 19° from a": 13}, "hole_density_of_states_mass_mₑ": 4.0, "effective_density_of_valence_states_at_300_K_per_cm3": 2e+20, "valence_top_at": "zone-boundary point k = (0, 0.5, 0)", "distance_to_the_next_valence_band_eV": 0.22}, "ground_state": {"method": "r²SCAN+rVV10", "program": "dft", "energy_above_hull_meV_per_atom": 120, "magnetic_order": "none"}, "notes_on_the_results": {"notes": ["The remaining notes are on the crystal's structure and ground state.", "Its volume ends 8% smaller than in the measured structure from which it began. The calculation leaves out thermal and zero-point expansion."], "on_the_method": {"known_error": "We have no test on crystals of molecules or on bands as narrow as its electrons' and holes', whose masses depend strongly on the functional, and whose real carriers often hop as small polarons."}}, "run_times": {"this_property": ["r²SCAN+rVV10 single point with band energies, 5 runs (52 atoms, 36 k-points): from 17 s (bands at 88 k-points) to 41 s (bands at 320 k-points) on 16 vCPUs (Intel Xeon), summing to 2.3 min.", "BoltzTraP2, band interpolation and Boltzmann transport (52 atoms, 7 bands, 412 irreducible k-points): 6 s on 4 vCPUs (Intel Xeon).", "Together these used 37 vCPU-minutes."]}}